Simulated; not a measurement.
{"material": "ScGa₂ on AlGaSb₂(001)", "family": "metallic compounds on III–V and II–VI semiconductors", "design": {"semiconductor": "AlGaSb2", "face": "(001)", "contact": "ScGa2"}, "name": "ScGa₂ on AlGaSb₂(001)", "semiconductor": "AlGaSb2", "semiconductor_face": "(001)", "contact": "ScGa2", "contact_structure": "relaxed from COD 1523235", "contact_space_group": "Imma", "spin": "none, so any magnetic order is left out", "terminating_element": null, "segregated_element": null, "method": "Periodic cells of alternating semiconductor and contact, each with two interfaces and its own orientation of the contact, which takes the strain. The learned potential PET-MAD chose each cell's endings and arrangement. Our DFT code then relaxed all but the semiconductor's middle in r²SCAN (PAW, 480 eV). A barrier joins r²SCAN's Fermi level to the bulk's HSE06 band edges through the electrostatic potential in that middle, with spin–orbit coupling in the valence edge. It and the interface energy are means of the cell's two interfaces. The interface energy is against the bulk semiconductor and the strained contact, whose strain energy is the learned potential's, at the chemical potentials given, which are in the middle of any range that is left free, and against the pure element for any added atoms. That with no reservoir has each cell at the potentials that favour it least, of those that the two crystals allow with the difference between the two mixed elements held as given. A relaxation has settled once its forces are under 0.12 eV/Å and the next step promises under 0.03 eV, or once they are under 0.35 eV/Å and two steps have gained under 0.03 eV.", "check_against_measurements": {"summary": "This method failed its comparison with measurements on such contacts. Against 47 published barriers of cleanly laid contacts on III–V crystals, nearly all pure metals and two on an antimony-covered face, it was 0.30 eV off (root mean square), and 0.19 eV too low on average. The difference between two contacts on one crystal was 0.22 eV off, which is worse than the 0.17 eV of predicting none, though the difference between two semiconductors under one metal did beat that. These compounds, the ordered alloys and interface energies are unchecked. So these values are this method's, and aren't known to be a real contact's.", "properties": {}}, "notes": ["every interface is clean and at 0 K; the search lets the outer 3 to 4 Å of each crystal mix, which for a reactive metal can take up most or all of the contact, as that may be only 11 Å thick", "the search is short and can miss the lowest arrangement, and the barriers have no image lowering or band bending", "the k-mesh is shifted to leave out the zone's centre, so states at a band's very edge aren't sampled; a negative barrier means that the Fermi level lies in the band, and its size is rough", "VASP supplied the band edges' small steps from the k-mesh to the true extrema, and the spin–orbit shift", "the two mixed elements' chemical potentials differ as the energies of formation of AlSb and GaSb do, or as nearly as the contact allows", "AlGaSb₂ is an ordered crystal, which stands for the alloy with equal parts", "a parent compound's calculated gap is 0.2 to 0.4 eV too narrow, so this crystal's is probably narrower than the real alloy's"], "caution": "Some of these results are doubtful; see the notes after them.", "electron_barrier_eV": 0.26, "hole_barrier_eV": 0.59, "hse06_band_gap_eV": 0.85, "interface_energy_J_per_m2": 0.55, "interface_energy_with_no_reservoir_J_per_m2": 0.74, "values_are": "means over the cells", "cells_without_a_result": 0, "barrier_standard_error_eV": 0.1, "barrier_standard_error_is": "from the 0.14 eV by which such a contact's cells usually scatter", "chemical_potentials_against_the_elements_eV": {"Al": -0.3, "Ga": -0.23, "Sb": -0.23, "Sc": -1.45}, "cells": [{"contact_face": "(101)", "contact_strains_percent": [-0.9, -1.7], "area_angstrom2": 114.0, "formula": "Al24Ga94Sb54Sc27", "electron_barrier_eV": 0.18, "hole_barrier_eV": 0.67, "interface_energy_J_per_m2": 0.58, "rough_electron_barriers_at_the_semiconductors_upper_and_lower_faces_from_the_field_in_its_middle_eV": [0.32, 0.04], "k_mesh": [4, 2, 1], "largest_force_eV_per_angstrom": 0.094, "relaxation_settled": true, "thickest_mixed_layer_angstrom": 0.0, "contact_atoms": 91, "contact_atoms_over_3.6_angstrom_from_the_semiconductors": 72, "structure_from_the_learned_potential": {"lattice_angstrom": [[8.716, 0.0, 0.0], [0.0, 13.075, 0.0], [2.162, 4.337, 42.575]], "species": ["Sc", "Sc", "Sc", "Sc", "Ga", "Ga", "Ga", "Ga", "Ga", "Ga", "Ga", "Ga", "Ga", "Ga", "Ga", "Ga", "Ga", "Ga", "Ga", "Ga", "Sc", "Sc", "Sc", "Ga", "Ga", "Ga", "Ga", "Ga", "Ga", "Sb", "Sb", "Sb", "Sb", "Sb", "Sb", "Al", "Al", "Al", "Al", "Al", "Al", "Sb", "Sb", "Sb", "Sb", "Sb", "Sb", "Ga", "Ga", "Ga", "Ga", "Ga", "Ga", "Sb", "Sb", "Sb", "Sb", "Sb", "Sb", "Al", "Al", "Al", "Al", "Al", "Al", "Sb", "Sb", "Sb", "Sb", "Sb", "Sb", "Ga", "Ga", "Ga", "Ga", "Ga", "Ga", "Sb", "Sb", "Sb", "Sb", "Sb", "Sb", "Al", "Al", "Al", "Al", "Al", "Al", "Sb", "Sb", "Sb", "Sb", "Sb", "Sb", "Ga", "Ga", "Ga", "Ga", "Ga", "Ga", "Sb", "Sb", "Sb", "Sb", "Sb", "Sb", "Al", "Al", "Al", "Al", "Al", "Al", "Sb", "Sb", "Sb", "Sb", "Sb", "Sb", "Ga", "Ga", "Ga", "Ga", "Ga", "Ga", "Sb", "Sb", "Sb", "Sb", "Sb", "Sb", "Ga", "Ga", "Ga", "Ga", "Ga", "Ga", "Ga", "Ga", "Ga", "Ga", "Ga", "Ga", "Ga", "Ga", "Ga", "Ga", "Sc", "Sc", "Sc", "Sc", "Sc", "Sc", "Sc", "Sc", "Ga", "Ga", "Ga", "Ga", "Ga", "Ga", "Ga", "Ga", "Ga", "Ga", "Ga", "Ga", "Ga", "Ga", "Ga", "Ga", "Sc", "Sc", "Sc", "Sc", "Sc", "Sc", "Sc", "Sc", "Ga", "Ga", "Ga", "Ga", "Ga", "Ga", "Ga", "Ga", "Ga", "Ga", "Ga", "Ga", "Ga", "Ga", "Ga", "Ga", "Sc", "Sc", "Sc", "Sc"], "cartesian_positions_angstrom": [[0.008, 4.377, -18.472], [4.343, 7.576, -18.299], [4.412, 1.174, -18.292], [-0.034, 10.906, -18.386], [2.207, 3.128, -17.199], [2.211, 12.249, -17.173], [2.206, 5.725, -17.218], [2.217, 9.49, -17.164], [6.538, 3.029, -17.21], [6.535, 5.636, -17.186], [6.525, 9.647, -17.073], [6.525, 12.291, -17.08], [-0.045, 8.863, -15.949], [0.106, 12.976, -15.922], [0.089, 2.569, -15.888], [-0.048, 6.174, -15.884], [4.439, 8.862, -15.901], [4.261, 12.971, -15.881], [4.293, 2.592, -15.86], [4.434, 6.152, -15.857], [6.547, 1.199, -14.956], [2.192, 7.542, -14.958], [2.179, 10.971, -14.681], [0.012, 4.368, -14.116], [4.367, 4.368, -14.08], [8.648, 9.629, -13.587], [8.644, 12.195, -13.576], [4.431, 12.194, -13.545], [4.426, 9.634, -13.548], [6.554, 4.371, -12.51], [2.182, 4.367, -12.509], [2.174, 13.044, -12.268], [6.546, 8.758, -12.26], [2.175, 8.778, -12.201], [6.545, 13.041, -12.161], [2.18, 2.265, -10.857], [6.542, 6.473, -10.85], [6.541, 2.315, -10.794], [2.179, 6.432, -10.807], [2.178, 10.963, -10.614], [6.543, 10.834, -10.603], [4.346, 2.189, -9.28], [4.37, 6.531, -9.281], [0.015, 2.191, -9.277], [8.709, 6.529, -9.278], [4.359, 10.896, -9.133], [0.004, 10.897, -9.124], [-0.0, 0.036, -7.674], [8.718, 4.361, -7.7], [8.716, 8.681, -7.674], [4.357, 0.034, -7.677], [4.356, 4.361, -7.703], [4.357, 8.683, -7.676], [6.537, 13.075, -6.152], [6.537, 4.358, -6.152], [6.537, 8.716, -6.152], [2.179, 0.0, -6.152], [2.179, 4.358, -6.152], [2.179, 8.716, -6.152], [6.537, 10.896, -4.608], [6.537, 2.179, -4.608], [6.537, 6.537, -4.608], [2.179, 10.896, -4.608], [2.179, 2.179, -4.608], [2.179, 6.537, -4.608], [0.0, 10.896, -3.064], [8.716, 2.179, -3.064], [8.716, 6.537, -3.064], [4.358, 10.896, -3.064], [4.358, 2.179, -3.064], [4.358, 6.537, -3.064], [0.0, 0.0, -1.532], [8.716, 4.358, -1.532], [8.716, 8.716, -1.532], [4.358, 0.0, -1.532], [4.358, 4.358, -1.532], [4.358, 8.716, -1.532], [6.537, 13.075, 0.0], [6.537, 4.358, 0.0], [6.537, 8.716, 0.0], [2.179, 0.0, 0.0], [2.179, 4.358, 0.0], [2.179, 8.716, 0.0], [6.537, 10.896, 1.544], [6.537, 2.179, 1.544], [6.537, 6.537, 1.544], [2.179, 10.896, 1.544], [2.179, 2.179, 1.544], [2.179, 6.537, 1.544], [0.0, 10.896, 3.088], [8.716, 2.179, 3.088], [8.716, 6.537, 3.088], [4.358, 10.896, 3.088], [4.358, 2.179, 3.088], [4.358, 6.537, 3.088], [0.0, 0.0, 4.62], [8.716, 4.358, 4.62], [8.716, 8.716, 4.62], [4.358, 0.0, 4.62], [4.358, 4.358, 4.62], [4.358, 8.716, 4.62], [6.537, 13.075, 6.152], [6.537, 4.358, 6.152], [6.537, 8.716, 6.152], [2.179, 0.0, 6.152], [2.179, 4.358, 6.152], [2.179, 8.716, 6.152], [6.534, 10.889, 7.668], [6.532, 2.179, 7.721], [6.533, 6.544, 7.667], [2.178, 10.891, 7.668], [2.176, 2.179, 7.721], [2.177, 6.542, 7.668], [4.356, 6.554, 9.198], [4.356, 10.867, 9.198], [8.713, 6.553, 9.198], [8.714, 10.868, 9.198], [4.355, 2.175, 9.312], [-0.005, 2.175, 9.311], [4.358, 8.71, 10.761], [-0.001, 8.71, 10.762], [4.362, 13.003, 10.769], [4.362, 4.42, 10.772], [8.705, 13.004, 10.772], [8.704, 4.419, 10.775], [2.177, 12.763, 12.252], [2.177, 4.655, 12.254], [6.536, 8.709, 12.294], [6.531, 12.776, 12.269], [6.531, 4.643, 12.271], [2.179, 8.709, 12.301], [6.537, 10.691, 13.972], [6.539, 6.725, 13.974], [2.178, 10.71, 13.974], [2.18, 6.706, 13.975], [2.176, 0.943, 14.464], [2.189, 3.405, 14.47], [6.536, 0.952, 14.492], [6.547, 3.392, 14.496], [8.726, 6.736, 15.364], [8.722, 10.678, 15.361], [4.349, 10.676, 15.361], [4.352, 6.741, 15.365], [0.015, 0.248, 15.641], [0.022, 4.095, 15.645], [4.349, 4.099, 15.643], [4.34, 0.248, 15.638], [2.182, 8.709, 16.213], [6.537, 11.973, 16.735], [6.542, 5.446, 16.737], [2.181, 2.169, 16.799], [6.535, 8.71, 16.394], [2.181, 5.438, 16.917], [2.181, 11.978, 16.916], [6.541, 2.17, 16.874], [4.383, 3.559, 18.098], [-0.018, 0.788, 18.098], [4.389, 10.056, 17.86], [-0.024, 7.37, 17.856], [-0.017, 3.554, 18.102], [4.382, 0.788, 18.095], [-0.023, 10.052, 17.857], [4.387, 7.368, 17.858], [6.541, 6.858, 19.149], [2.185, 3.74, 19.287], [6.539, 0.247, 19.268], [2.183, 10.148, 19.117], [2.181, 7.268, 19.118], [6.539, 4.101, 19.273], [2.183, 0.605, 19.284], [6.543, 10.562, 19.149], [4.15, 5.485, 20.335], [8.51, 2.169, 20.647], [4.15, 11.935, 20.326], [8.537, 8.71, 20.507], [0.211, 5.486, 20.322], [4.578, 2.176, 20.636], [0.212, 11.934, 20.325], [4.542, 8.709, 20.504], [2.177, 3.573, 21.748], [6.55, 0.386, 21.734], [2.171, 10.099, 21.645], [6.533, 6.989, 21.648], [6.543, 3.951, 21.741], [2.17, 0.767, 21.744], [6.546, 10.432, 21.647], [2.183, 7.329, 21.644], [4.339, 6.845, 22.901], [0.019, 4.077, 22.964], [4.343, 0.282, 22.933], [0.021, 10.596, 22.904], [0.019, 6.844, 22.879], [4.339, 4.098, 22.955], [0.019, 0.26, 22.978], [4.341, 10.571, 22.876], [2.148, 5.503, 24.196], [6.575, 2.17, 23.98], [2.21, 11.922, 24.186], [6.542, 8.714, 23.942]]}, "structure_relaxed_in_r2scan": {"lattice_angstrom": [[8.716, 0.0, 0.0], [0.0, 13.075, 0.0], [2.167, 4.357, 42.605]], "species": ["Sc", "Sc", "Sc", "Sc", "Ga", "Ga", "Ga", "Ga", "Ga", "Ga", "Ga", "Ga", "Ga", "Ga", "Ga", "Ga", "Ga", "Ga", "Ga", "Ga", "Sc", "Sc", "Sc", "Ga", "Ga", "Ga", "Ga", "Ga", "Ga", "Sb", "Sb", "Sb", "Sb", "Sb", "Sb", "Al", "Al", "Al", "Al", "Al", "Al", "Sb", "Sb", "Sb", "Sb", "Sb", "Sb", "Ga", "Ga", "Ga", "Ga", "Ga", "Ga", "Sb", "Sb", "Sb", "Sb", "Sb", "Sb", "Al", "Al", "Al", "Al", "Al", "Al", "Sb", "Sb", "Sb", "Sb", "Sb", "Sb", "Ga", "Ga", "Ga", "Ga", "Ga", "Ga", "Sb", "Sb", "Sb", "Sb", "Sb", "Sb", "Al", "Al", "Al", "Al", "Al", "Al", "Sb", "Sb", "Sb", "Sb", "Sb", "Sb", "Ga", "Ga", "Ga", "Ga", "Ga", "Ga", "Sb", "Sb", "Sb", "Sb", "Sb", "Sb", "Al", "Al", "Al", "Al", "Al", "Al", "Sb", "Sb", "Sb", "Sb", "Sb", "Sb", "Ga", "Ga", "Ga", "Ga", "Ga", "Ga", "Sb", "Sb", "Sb", "Sb", "Sb", "Sb", "Ga", "Ga", "Ga", "Ga", "Ga", "Ga", "Ga", "Ga", "Ga", "Ga", "Ga", "Ga", "Ga", "Ga", "Ga", "Ga", "Sc", "Sc", "Sc", "Sc", "Sc", "Sc", "Sc", "Sc", "Ga", "Ga", "Ga", "Ga", "Ga", "Ga", "Ga", "Ga", "Ga", "Ga", "Ga", "Ga", "Ga", "Ga", "Ga", "Ga", "Sc", "Sc", "Sc", "Sc", "Sc", "Sc", "Sc", "Sc", "Ga", "Ga", "Ga", "Ga", "Ga", "Ga", "Ga", "Ga", "Ga", "Ga", "Ga", "Ga", "Ga", "Ga", "Ga", "Ga", "Sc", "Sc", "Sc", "Sc"], "cartesian_positions_angstrom": [[0.01, 4.361, -18.574], [4.293, 7.568, -18.421], [4.409, 1.156, -18.414], [-0.037, 10.894, -18.476], [2.191, 3.097, -17.146], [2.194, 12.265, -17.171], [2.192, 5.693, -17.177], [2.194, 9.457, -17.158], [6.532, 3.021, -17.173], [6.532, 5.622, -17.137], [6.525, 9.684, -16.987], [6.525, 12.302, -17.058], [-0.062, 8.858, -15.96], [0.1, 12.956, -15.937], [0.074, 2.53, -15.925], [-0.068, 6.201, -15.932], [4.428, 8.859, -15.926], [4.253, 12.956, -15.904], [4.284, 2.541, -15.897], [4.437, 6.19, -15.902], [6.54, 1.188, -14.957], [2.178, 7.499, -14.953], [2.174, 10.932, -14.748], [0.007, 4.368, -14.183], [4.358, 4.368, -14.154], [8.647, 9.601, -13.597], [8.651, 12.188, -13.588], [4.418, 12.185, -13.565], [4.419, 9.604, -13.571], [6.546, 4.371, -12.545], [2.176, 4.358, -12.544], [2.173, 13.023, -12.265], [6.54, 8.769, -12.249], [2.171, 8.778, -12.19], [6.541, 13.006, -12.159], [2.178, 2.261, -10.873], [6.54, 6.458, -10.861], [6.54, 2.311, -10.83], [2.178, 6.418, -10.83], [2.176, 10.953, -10.613], [6.54, 10.827, -10.585], [4.348, 2.194, -9.286], [4.366, 6.523, -9.282], [0.011, 2.194, -9.283], [8.709, 6.522, -9.279], [4.352, 10.895, -9.115], [0.007, 10.896, -9.11], [-0.0, 0.046, -7.676], [8.717, 4.357, -7.704], [8.718, 8.671, -7.675], [4.358, 0.045, -7.678], [4.358, 4.358, -7.706], [4.357, 8.672, -7.677], [6.537, 13.075, -6.152], [6.537, 4.358, -6.152], [6.537, 8.716, -6.152], [2.179, 0.0, -6.152], [2.179, 4.358, -6.152], [2.179, 8.716, -6.152], [6.537, 10.896, -4.608], [6.537, 2.179, -4.608], [6.537, 6.537, -4.608], [2.179, 10.896, -4.608], [2.179, 2.179, -4.608], [2.179, 6.537, -4.608], [0.0, 10.896, -3.064], [8.716, 2.179, -3.064], [8.716, 6.537, -3.064], [4.358, 10.896, -3.064], [4.358, 2.179, -3.064], [4.358, 6.537, -3.064], [0.0, 0.0, -1.532], [8.716, 4.358, -1.532], [8.716, 8.716, -1.532], [4.358, 0.0, -1.532], [4.358, 4.358, -1.532], [4.358, 8.716, -1.532], [6.537, 13.075, 0.0], [6.537, 4.358, 0.0], [6.537, 8.716, 0.0], [2.179, 0.0, 0.0], [2.179, 4.358, 0.0], [2.179, 8.716, 0.0], [6.537, 10.896, 1.544], [6.537, 2.179, 1.544], [6.537, 6.537, 1.544], [2.179, 10.896, 1.544], [2.179, 2.179, 1.544], [2.179, 6.537, 1.544], [0.0, 10.896, 3.088], [8.716, 2.179, 3.088], [8.716, 6.537, 3.088], [4.358, 10.896, 3.088], [4.358, 2.179, 3.088], [4.358, 6.537, 3.088], [0.0, 0.0, 4.62], [8.716, 4.358, 4.62], [8.716, 8.716, 4.62], [4.358, 0.0, 4.62], [4.358, 4.358, 4.62], [4.358, 8.716, 4.62], [6.537, 13.075, 6.152], [6.537, 4.358, 6.152], [6.537, 8.716, 6.152], [2.179, 0.0, 6.152], [2.179, 4.358, 6.152], [2.179, 8.716, 6.152], [6.537, 10.889, 7.682], [6.537, 2.179, 7.738], [6.537, 6.544, 7.682], [2.179, 10.89, 7.684], [2.179, 2.179, 7.737], [2.179, 6.543, 7.684], [4.358, 6.552, 9.212], [4.358, 10.882, 9.212], [8.715, 6.551, 9.212], [8.715, 10.882, 9.212], [4.357, 2.179, 9.322], [0.0, 2.179, 9.322], [4.359, 8.717, 10.772], [-0.003, 8.716, 10.772], [4.364, 13.013, 10.8], [4.364, 4.42, 10.8], [8.709, 13.013, 10.802], [8.709, 4.42, 10.802], [2.179, 12.751, 12.278], [2.179, 4.683, 12.277], [6.535, 8.717, 12.284], [6.536, 12.761, 12.294], [6.536, 4.672, 12.293], [2.178, 8.717, 12.283], [6.538, 10.671, 13.996], [6.537, 6.763, 13.995], [2.178, 10.679, 13.994], [2.179, 6.755, 13.994], [2.177, 0.96, 14.475], [2.177, 3.4, 14.475], [6.537, 0.965, 14.502], [6.537, 3.395, 14.502], [8.718, 6.735, 15.339], [8.718, 10.701, 15.339], [4.355, 10.694, 15.342], [4.355, 6.74, 15.342], [0.009, 0.26, 15.58], [0.009, 4.1, 15.579], [4.346, 4.103, 15.577], [4.346, 0.258, 15.576], [2.186, 8.72, 16.381], [6.536, 11.998, 16.816], [6.538, 5.439, 16.814], [2.188, 2.18, 16.854], [6.528, 8.719, 16.531], [2.174, 5.434, 16.912], [2.178, 12.004, 16.914], [6.528, 2.181, 16.917], [4.361, 3.635, 18.051], [-0.005, 0.744, 18.053], [4.358, 10.11, 17.84], [-0.004, 7.335, 17.832], [-0.005, 3.621, 18.054], [4.361, 0.721, 18.053], [-0.004, 10.096, 17.831], [4.358, 7.332, 17.838], [6.536, 7.002, 19.14], [2.179, 3.777, 19.28], [6.538, 0.385, 19.266], [2.173, 10.234, 19.131], [2.176, 7.206, 19.129], [6.535, 3.98, 19.263], [2.177, 0.586, 19.282], [6.539, 10.436, 19.142], [4.244, 5.476, 20.418], [8.605, 2.178, 20.627], [4.246, 11.964, 20.431], [8.607, 8.721, 20.498], [0.108, 5.477, 20.41], [4.465, 2.185, 20.609], [0.107, 11.961, 20.41], [4.46, 8.717, 20.495], [2.166, 3.74, 21.733], [6.555, 0.415, 21.726], [2.16, 10.258, 21.641], [6.528, 6.986, 21.644], [6.539, 3.945, 21.72], [2.151, 0.616, 21.738], [6.546, 10.454, 21.648], [2.176, 7.184, 21.637], [4.349, 6.983, 22.938], [-0.005, 3.98, 22.99], [4.352, 0.425, 22.945], [-0.003, 10.484, 22.956], [-0.003, 6.99, 22.907], [4.349, 3.982, 22.969], [-0.005, 0.375, 23.052], [4.351, 10.409, 22.899], [2.133, 5.509, 24.117], [6.565, 2.179, 24.019], [2.241, 11.929, 24.11], [6.525, 8.717, 23.946]]}}, {"contact_face": "(001)", "contact_strains_percent": [6.6, -0.9], "area_angstrom2": 114.0, "formula": "Al24Ga94Sb54Sc25", "electron_barrier_eV": 0.34, "hole_barrier_eV": 0.51, "interface_energy_J_per_m2": 0.51, "k_mesh": [4, 2, 1], "largest_force_eV_per_angstrom": 0.103, "relaxation_settled": true, "thickest_mixed_layer_angstrom": 0.0, "contact_atoms": 89, "contact_atoms_over_3.6_angstrom_from_the_semiconductors": 70, "structure_from_the_learned_potential": {"lattice_angstrom": [[8.716, 0.0, 0.0], [0.0, 13.075, 0.0], [-2.187, -3.286, 42.358]], "species": ["Sc", "Sc", "Sc", "Sc", "Sc", "Sc", "Sc", "Sc", "Ga", "Ga", "Ga", "Ga", "Ga", "Ga", "Ga", "Ga", "Ga", "Ga", "Ga", "Ga", "Ga", "Ga", "Ga", "Ga", "Sc", "Ga", "Ga", "Ga", "Ga", "Ga", "Ga", "Sb", "Sb", "Sb", "Sb", "Sb", "Sb", "Al", "Al", "Al", "Al", "Al", "Al", "Sb", "Sb", "Sb", "Sb", "Sb", "Sb", "Ga", "Ga", "Ga", "Ga", "Ga", "Ga", "Sb", "Sb", "Sb", "Sb", "Sb", "Sb", "Al", "Al", "Al", "Al", "Al", "Al", "Sb", "Sb", "Sb", "Sb", "Sb", "Sb", "Ga", "Ga", "Ga", "Ga", "Ga", "Ga", "Sb", "Sb", "Sb", "Sb", "Sb", "Sb", "Al", "Al", "Al", "Al", "Al", "Al", "Sb", "Sb", "Sb", "Sb", "Sb", "Sb", "Ga", "Ga", "Ga", "Ga", "Ga", "Ga", "Sb", "Sb", "Sb", "Sb", "Sb", "Sb", "Al", "Al", "Al", "Al", "Al", "Al", "Sb", "Sb", "Sb", "Sb", "Sb", "Sb", "Ga", "Ga", "Ga", "Ga", "Ga", "Ga", "Sb", "Sb", "Sb", "Sb", "Sb", "Sb", "Ga", "Ga", "Ga", "Ga", "Ga", "Ga", "Ga", "Ga", "Ga", "Ga", "Ga", "Ga", "Ga", "Ga", "Ga", "Ga", "Sc", "Sc", "Sc", "Sc", "Sc", "Sc", "Sc", "Sc", "Ga", "Ga", "Ga", "Ga", "Ga", "Ga", "Ga", "Ga", "Ga", "Ga", "Ga", "Ga", "Ga", "Ga", "Ga", "Ga", "Sc", "Sc", "Sc", "Sc", "Sc", "Sc", "Sc", "Sc", "Ga", "Ga", "Ga", "Ga", "Ga", "Ga", "Ga", "Ga", "Ga", "Ga", "Ga", "Ga", "Ga", "Ga", "Ga", "Ga"], "cartesian_positions_angstrom": [[4.351, 3.255, -18.356], [0.027, 9.825, -18.363], [0.027, 3.255, -18.357], [4.35, 9.826, -18.364], [4.382, 6.525, -18.175], [8.71, 6.526, -18.173], [8.714, 13.084, -17.337], [4.376, 13.084, -17.336], [2.187, 4.631, -16.992], [6.55, 4.651, -16.988], [2.187, 8.443, -16.983], [6.541, 8.424, -16.98], [6.542, 2.051, -16.81], [6.544, 11.025, -16.8], [2.182, 2.005, -16.803], [2.187, 11.074, -16.794], [4.331, 7.85, -15.785], [0.039, 5.217, -15.785], [4.344, 5.206, -15.792], [0.036, 7.862, -15.789], [8.711, 2.089, -15.402], [4.373, 11.01, -15.397], [4.368, 2.093, -15.403], [8.716, 11.008, -15.4], [6.544, 6.55, -14.582], [4.36, 13.092, -13.996], [0.014, 0.012, -13.996], [0.01, 9.148, -13.729], [4.352, 3.949, -13.721], [0.01, 3.945, -13.722], [4.349, 9.146, -13.733], [6.546, 13.081, -12.43], [2.186, 13.082, -12.418], [6.54, 8.757, -12.262], [6.542, 4.328, -12.251], [2.182, 8.778, -12.261], [2.181, 4.308, -12.253], [2.18, 6.546, -10.799], [6.54, 6.546, -10.719], [2.181, 10.972, -10.772], [2.18, 2.111, -10.767], [6.538, 2.09, -10.754], [6.537, 10.993, -10.758], [4.339, 6.54, -9.226], [0.022, 6.54, -9.224], [4.355, 10.923, -9.229], [4.356, 2.155, -9.226], [0.005, 2.155, -9.226], [0.005, 10.923, -9.232], [-0.006, 0.0, -7.674], [8.715, 4.343, -7.697], [8.715, 8.737, -7.697], [4.362, 0.001, -7.674], [4.358, 4.344, -7.698], [4.358, 8.736, -7.697], [6.537, 13.075, -6.152], [6.537, 4.358, -6.152], [6.537, 8.716, -6.152], [2.179, 0.0, -6.152], [2.179, 4.358, -6.152], [2.179, 8.716, -6.152], [6.537, 10.896, -4.608], [6.537, 2.179, -4.608], [6.537, 6.537, -4.608], [2.179, 10.896, -4.608], [2.179, 2.179, -4.608], [2.179, 6.537, -4.608], [0.0, 10.896, -3.064], [8.716, 2.179, -3.064], [8.716, 6.537, -3.064], [4.358, 10.896, -3.064], [4.358, 2.179, -3.064], [4.358, 6.537, -3.064], [0.0, 0.0, -1.532], [8.716, 4.358, -1.532], [8.716, 8.716, -1.532], [4.358, 0.0, -1.532], [4.358, 4.358, -1.532], [4.358, 8.716, -1.532], [6.537, 13.075, 0.0], [6.537, 4.358, 0.0], [6.537, 8.716, 0.0], [2.179, 0.0, 0.0], [2.179, 4.358, 0.0], [2.179, 8.716, 0.0], [6.537, 10.896, 1.544], [6.537, 2.179, 1.544], [6.537, 6.537, 1.544], [2.179, 10.896, 1.544], [2.179, 2.179, 1.544], [2.179, 6.537, 1.544], [0.0, 10.896, 3.088], [8.716, 2.179, 3.088], [8.716, 6.537, 3.088], [4.358, 10.896, 3.088], [4.358, 2.179, 3.088], [4.358, 6.537, 3.088], [0.0, 0.0, 4.62], [8.716, 4.358, 4.62], [8.716, 8.716, 4.62], [4.358, 0.0, 4.62], [4.358, 4.358, 4.62], [4.358, 8.716, 4.62], [6.537, 13.075, 6.152], [6.537, 4.358, 6.152], [6.537, 8.716, 6.152], [2.179, 0.0, 6.152], [2.179, 4.358, 6.152], [2.179, 8.716, 6.152], [6.533, 10.901, 7.668], [6.534, 2.173, 7.669], [6.532, 6.537, 7.716], [2.175, 10.901, 7.668], [2.176, 2.173, 7.669], [2.174, 6.537, 7.716], [-0.003, 2.143, 9.2], [4.355, 2.143, 9.2], [4.354, 10.92, 9.199], [8.712, 10.92, 9.199], [8.711, 6.531, 9.303], [4.353, 6.531, 9.303], [8.712, 4.284, 10.76], [4.353, 4.284, 10.76], [8.71, 8.778, 10.757], [4.352, 8.778, 10.757], [4.355, 13.068, 10.782], [-0.003, 13.068, 10.782], [2.174, 4.055, 12.248], [6.533, 4.055, 12.248], [2.173, 9.004, 12.244], [6.531, 9.004, 12.244], [2.176, 13.07, 12.325], [6.534, 13.07, 12.325], [2.177, 2.017, 13.983], [6.536, 2.017, 13.983], [2.178, 11.041, 13.978], [6.536, 11.04, 13.978], [2.178, 5.3, 14.469], [6.536, 5.3, 14.469], [6.546, 7.764, 14.468], [2.188, 7.764, 14.468], [-0.003, 1.977, 15.362], [4.356, 1.977, 15.362], [-0.001, 11.083, 15.359], [4.358, 11.084, 15.359], [4.358, 4.6, 15.621], [-0.0, 4.6, 15.621], [4.364, 8.468, 15.624], [0.005, 8.468, 15.624], [2.178, 13.062, 16.186], [6.536, 13.062, 16.185], [2.179, 6.538, 16.799], [6.538, 6.538, 16.799], [2.182, 9.802, 16.92], [6.541, 9.802, 16.92], [2.182, 3.26, 16.938], [6.539, 3.26, 16.938], [4.361, 7.973, 18.083], [4.363, 1.345, 17.844], [0.003, 7.973, 18.084], [0.004, 1.345, 17.845], [4.36, 11.703, 17.847], [4.359, 5.118, 18.072], [0.002, 11.704, 17.847], [0.001, 5.118, 18.073], [2.181, 11.646, 19.183], [2.179, 5.088, 19.302], [6.539, 11.646, 19.182], [6.537, 5.088, 19.302], [2.183, 8.049, 19.34], [2.184, 1.351, 19.153], [6.541, 8.049, 19.34], [6.542, 1.351, 19.153], [4.361, 9.856, 20.286], [4.361, 3.199, 20.213], [0.003, 9.856, 20.286], [0.003, 3.198, 20.213], [0.003, 6.586, 20.77], [0.003, 13.002, 20.685], [4.361, 6.588, 20.769], [4.362, 13.002, 20.682], [2.183, 4.692, 21.688], [2.184, 11.225, 21.736], [6.539, 4.69, 21.688], [6.539, 11.225, 21.736], [2.182, 8.453, 21.804], [2.182, 1.734, 21.629], [6.538, 8.452, 21.804], [6.539, 1.735, 21.629], [0.0, 8.474, 23.114], [0.002, 1.828, 22.89], [4.358, 8.469, 23.12], [4.36, 1.81, 22.896], [0.002, 4.652, 22.912], [0.003, 11.137, 23.094], [4.361, 4.669, 22.919], [4.361, 11.144, 23.098]]}, "structure_relaxed_in_r2scan": {"lattice_angstrom": [[8.716, 0.0, 0.0], [0.0, 13.075, 0.0], [-2.177, -3.284, 42.38]], "species": ["Sc", "Sc", "Sc", "Sc", "Sc", "Sc", "Sc", "Sc", "Ga", "Ga", "Ga", "Ga", "Ga", "Ga", "Ga", "Ga", "Ga", "Ga", "Ga", "Ga", "Ga", "Ga", "Ga", "Ga", "Sc", "Ga", "Ga", "Ga", "Ga", "Ga", "Ga", "Sb", "Sb", "Sb", "Sb", "Sb", "Sb", "Al", "Al", "Al", "Al", "Al", "Al", "Sb", "Sb", "Sb", "Sb", "Sb", "Sb", "Ga", "Ga", "Ga", "Ga", "Ga", "Ga", "Sb", "Sb", "Sb", "Sb", "Sb", "Sb", "Al", "Al", "Al", "Al", "Al", "Al", "Sb", "Sb", "Sb", "Sb", "Sb", "Sb", "Ga", "Ga", "Ga", "Ga", "Ga", "Ga", "Sb", "Sb", "Sb", "Sb", "Sb", "Sb", "Al", "Al", "Al", "Al", "Al", "Al", "Sb", "Sb", "Sb", "Sb", "Sb", "Sb", "Ga", "Ga", "Ga", "Ga", "Ga", "Ga", "Sb", "Sb", "Sb", "Sb", "Sb", "Sb", "Al", "Al", "Al", "Al", "Al", "Al", "Sb", "Sb", "Sb", "Sb", "Sb", "Sb", "Ga", "Ga", "Ga", "Ga", "Ga", "Ga", "Sb", "Sb", "Sb", "Sb", "Sb", "Sb", "Ga", "Ga", "Ga", "Ga", "Ga", "Ga", "Ga", "Ga", "Ga", "Ga", "Ga", "Ga", "Ga", "Ga", "Ga", "Ga", "Sc", "Sc", "Sc", "Sc", "Sc", "Sc", "Sc", "Sc", "Ga", "Ga", "Ga", "Ga", "Ga", "Ga", "Ga", "Ga", "Ga", "Ga", "Ga", "Ga", "Ga", "Ga", "Ga", "Ga", "Sc", "Sc", "Sc", "Sc", "Sc", "Sc", "Sc", "Sc", "Ga", "Ga", "Ga", "Ga", "Ga", "Ga", "Ga", "Ga", "Ga", "Ga", "Ga", "Ga", "Ga", "Ga", "Ga", "Ga"], "cartesian_positions_angstrom": [[4.341, 3.262, -18.286], [0.019, 9.81, -18.27], [0.018, 3.262, -18.287], [4.34, 9.81, -18.27], [4.392, 6.519, -18.286], [8.684, 6.519, -18.286], [8.708, 13.076, -17.265], [4.367, 13.076, -17.264], [2.179, 4.613, -16.95], [6.54, 4.623, -16.949], [2.179, 8.454, -16.944], [6.536, 8.444, -16.945], [6.538, 2.003, -16.796], [6.537, 11.067, -16.782], [2.178, 1.97, -16.793], [2.18, 11.1, -16.779], [4.324, 7.808, -15.823], [0.037, 5.258, -15.819], [4.326, 5.252, -15.822], [0.031, 7.813, -15.825], [8.706, 2.093, -15.395], [4.366, 10.989, -15.386], [4.367, 2.096, -15.396], [8.709, 10.986, -15.388], [6.537, 6.54, -14.604], [4.346, 13.083, -14.008], [0.013, 0.004, -14.008], [0.006, 9.105, -13.759], [4.352, 3.967, -13.755], [0.007, 3.966, -13.757], [4.351, 9.105, -13.761], [6.538, 13.077, -12.445], [2.18, 13.078, -12.424], [6.536, 8.765, -12.272], [6.538, 4.31, -12.27], [2.179, 8.764, -12.278], [2.179, 4.311, -12.275], [2.179, 6.539, -10.796], [6.537, 6.538, -10.745], [2.179, 10.957, -10.782], [2.179, 2.12, -10.778], [6.538, 2.079, -10.753], [6.537, 10.996, -10.756], [4.344, 6.538, -9.226], [0.014, 6.538, -9.226], [4.352, 10.92, -9.226], [4.353, 2.156, -9.223], [0.006, 2.156, -9.223], [0.006, 10.92, -9.226], [-0.002, -0.0, -7.675], [8.715, 4.347, -7.696], [8.715, 8.73, -7.696], [4.36, -0.0, -7.675], [4.36, 4.347, -7.696], [4.36, 8.729, -7.696], [6.537, 13.075, -6.152], [6.537, 4.358, -6.152], [6.537, 8.716, -6.152], [2.179, 0.0, -6.152], [2.179, 4.358, -6.152], [2.179, 8.716, -6.152], [6.537, 10.896, -4.608], [6.537, 2.179, -4.608], [6.537, 6.537, -4.608], [2.179, 10.896, -4.608], [2.179, 2.179, -4.608], [2.179, 6.537, -4.608], [0.0, 10.896, -3.064], [8.716, 2.179, -3.064], [8.716, 6.537, -3.064], [4.358, 10.896, -3.064], [4.358, 2.179, -3.064], [4.358, 6.537, -3.064], [0.0, 0.0, -1.532], [8.716, 4.358, -1.532], [8.716, 8.716, -1.532], [4.358, 0.0, -1.532], [4.358, 4.358, -1.532], [4.358, 8.716, -1.532], [6.537, 13.075, 0.0], [6.537, 4.358, 0.0], [6.537, 8.716, 0.0], [2.179, 0.0, 0.0], [2.179, 4.358, 0.0], [2.179, 8.716, 0.0], [6.537, 10.896, 1.544], [6.537, 2.179, 1.544], [6.537, 6.537, 1.544], [2.179, 10.896, 1.544], [2.179, 2.179, 1.544], [2.179, 6.537, 1.544], [0.0, 10.896, 3.088], [8.716, 2.179, 3.088], [8.716, 6.537, 3.088], [4.358, 10.896, 3.088], [4.358, 2.179, 3.088], [4.358, 6.537, 3.088], [0.0, 0.0, 4.62], [8.716, 4.358, 4.62], [8.716, 8.716, 4.62], [4.358, 0.0, 4.62], [4.358, 4.358, 4.62], [4.358, 8.716, 4.62], [6.537, 13.075, 6.152], [6.537, 4.358, 6.152], [6.537, 8.716, 6.152], [2.179, 0.0, 6.152], [2.179, 4.358, 6.152], [2.179, 8.716, 6.152], [6.538, 10.904, 7.682], [6.537, 2.171, 7.683], [6.537, 6.537, 7.729], [2.179, 10.904, 7.682], [2.179, 2.171, 7.683], [2.179, 6.537, 7.729], [0.0, 2.155, 9.216], [4.358, 2.155, 9.216], [4.358, 10.92, 9.213], [8.717, 10.92, 9.214], [8.716, 6.536, 9.313], [4.358, 6.536, 9.313], [8.717, 4.297, 10.788], [4.358, 4.297, 10.789], [8.717, 8.777, 10.785], [4.358, 8.777, 10.784], [4.359, 13.075, 10.793], [0.001, 13.075, 10.792], [2.179, 4.058, 12.279], [6.538, 4.058, 12.278], [2.18, 9.012, 12.273], [6.537, 9.012, 12.273], [2.18, 13.07, 12.316], [6.538, 13.07, 12.316], [2.179, 1.991, 13.989], [6.537, 1.992, 13.989], [2.179, 11.07, 13.988], [6.538, 11.07, 13.988], [2.177, 5.318, 14.496], [6.537, 5.318, 14.496], [6.542, 7.756, 14.489], [2.182, 7.756, 14.489], [0.0, 1.964, 15.364], [4.358, 1.965, 15.361], [0.001, 11.108, 15.361], [4.359, 11.107, 15.36], [4.358, 4.608, 15.576], [-0.0, 4.609, 15.58], [4.361, 8.467, 15.577], [0.003, 8.468, 15.576], [2.18, 13.056, 16.297], [6.537, 13.056, 16.296], [2.182, 6.553, 16.883], [6.537, 6.553, 16.883], [2.181, 9.797, 16.855], [6.539, 9.797, 16.855], [2.18, 3.27, 16.836], [6.538, 3.27, 16.836], [4.36, 8.004, 18.064], [4.36, 1.334, 17.851], [0.002, 8.0, 18.062], [0.002, 1.332, 17.856], [4.36, 11.698, 17.858], [4.36, 5.111, 18.051], [0.002, 11.698, 17.859], [0.002, 5.114, 18.054], [2.181, 11.363, 19.193], [2.183, 4.832, 19.268], [6.539, 11.363, 19.193], [6.537, 4.832, 19.268], [2.18, 8.262, 19.315], [2.183, 1.673, 19.147], [6.54, 8.262, 19.315], [6.537, 1.673, 19.147], [4.36, 9.837, 20.446], [4.36, 3.22, 20.395], [0.002, 9.836, 20.441], [0.002, 3.219, 20.384], [0.002, 6.576, 20.615], [0.002, 13.024, 20.535], [4.36, 6.575, 20.609], [4.36, 13.023, 20.532], [2.179, 4.952, 21.722], [2.179, 11.49, 21.757], [6.542, 4.952, 21.722], [6.542, 11.489, 21.756], [2.179, 8.15, 21.828], [2.179, 1.53, 21.665], [6.541, 8.15, 21.829], [6.542, 1.53, 21.665], [0.002, 8.504, 23.131], [0.002, 1.801, 22.928], [4.36, 8.487, 23.138], [4.36, 1.766, 22.925], [0.002, 4.665, 22.947], [0.002, 11.115, 23.108], [4.36, 4.699, 22.942], [4.36, 11.134, 23.113]]}}], "notes_on_the_results": {"notes": ["at electron barriers under 0.15 eV the Fermi level is inside r²SCAN's own conduction band, whose electrons may hold the barrier up", "the search could add or remove atoms at the chemical potentials given, as if from a reservoir, and the interface energy includes what that gained; had the two crystals been their only source, with pure elements left over or the alloy's proportions shifted, the same cells would give 0.74 J/m², or less if those elements reacted in turn", "along (001) this ordered alloy is a stack of pure planes, and the search tried only three of each face's four endings, so which parent compound's layer meets the contact, and a surplus of up to a plane, may come from that limit or from only a slight preference"]}, "run_times": ["structure search with the learned potential PET-MAD, 3 runs (131 to 199 atoms): 699 to 1,045 s each on 16 vCPUs (AMD EPYC).", "r²SCAN relaxation in our DFT code, 2 runs (197 to 199 atoms): 294 to 503 s each on 60 vCPUs (AMD EPYC).", "r²SCAN single point in our DFT code (199 atoms): 632 s on 60 vCPUs (AMD EPYC).", "r²SCAN single point in our DFT code (197 atoms): 223 s on 60 vCPUs (AMD EPYC)."]}